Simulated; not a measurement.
{"formula": "Sr2IrTaO6", "space_group": "C2/m", "property": "electronic permittivity and Born charges", "method": {"name": "HSE06 perturbation theory, with the ions held, on the structure from r²SCAN", "program": "dft", "known_error": "In our tests of HSE06 on 19 crystals without moments, the electronic permittivity was typically 2% from the measured one, and at worst 35% too low."}, "notes": ["The indices and the reflectance, at normal incidence, hold well below the gap and above the vibrations, and the polarisability is by Clausius and Mossotti's relation. A single permittivity is a mean over directions, and the single index and the reflectance follow from the mean electronic permittivity. The principal indices are listed lowest first, and the birefringence is their spread.", "Tensors have x along a and y in the plane of a and b, and a Born tensor is that of the atom at its site's listed position, with a row for each direction of the field. An element's sites are numbered in the structure's order.", "The structure's stability wasn't tested in HSE06.", "The values leave out spin–orbit coupling.", "The remaining notes are on the crystal's structure and ground state.", "In our tests on compounds of Rh, Ir, Pd, Pt or Au with oxygen or a halogen, the gap in r²SCAN was typically 30 to 50% narrower than HSE06's, which may itself be too wide.", "With spin–orbit coupling a gap in r²SCAN is usually too narrow, so it needn't be nearer the real one than the gap without."], "values": {"electronic_permittivity": 5.03, "refractive_index": 2.24, "principal_refractive_indices": [2.237, 2.24, 2.251], "birefringence": 0.014, "reflectance_below_the_gap": 0.147, "electronic_polarisability_Å3_per_formula_unit": 17.3, "electronic_permittivity_tensor": [[5.04, 0, -0.02], [0, 5.0, 0], [-0.02, 0, 5.05]], "born_charges_e": [{"site": "Sr", "mean": 2.63, "tensor": [[2.61, 0, -0.07], [0, 2.64, 0], [-0.01, 0, 2.64]]}, {"site": "Ir", "mean": 2.19, "tensor": [[2.26, 0, -0.21], [0, 2.06, 0], [0.19, 0, 2.26]]}, {"site": "Ta", "mean": 7.85, "tensor": [[7.8, 0, -0.74], [0, 7.79, 0], [0.73, 0, 7.94]]}, {"site": "O1", "mean": -2.56, "tensor": [[-3.85, 0, -1.16], [0, -1.43, 0], [-1.58, 0, -2.39]]}, {"site": "O2", "mean": -2.55, "tensor": [[-1.9, -0.89, 0.85], [-0.74, -3.06, 1.45], [0.57, 1.29, -2.68]]}]}, "structure": {"cell": {"a": 9.76, "b": 5.602, "c": 5.682, "beta": 125.62}, "sites": [["Sr", "4i", 0.2514, 0, 0.7546], ["Ir", "2a", 0, 0, 0], ["Ta", "2d", 0, 0.5, 0.5], ["O", "4i", 0.2545, 0, 0.3111], ["O", "8j", 0.0298, 0.2529, 0.7742]], "relaxed_in": "r²SCAN", "starting_structure": "a calculated one, made by putting other elements into a structure from the Materials Project or the Crystallography Open Database and relaxing it with the learned potential PET-OMat"}, "ground_state": {"method": "r²SCAN", "program": "dft", "energy_above_hull_meV_per_atom": 11, "magnetic_order": "none"}, "run_times": {"this_property": ["HSE06 single point (10 atoms, 45 k-points): 11 s on 16 vCPUs (AMD EPYC).", "HSE06 DFPT permittivity and Born charges with their ground state (10 atoms, 45 k-points, further k-points of its own for the field's response): 59 s on 16 vCPUs (AMD EPYC).", "Together these used 19 vCPU-minutes."]}}